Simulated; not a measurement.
{"formula": "ZrNi", "space_group": "Cmcm", "property": "electron–phonon coupling and superconductivity", "method": {"name": "An attempt at harmonic phonons and their coupling to the electrons by linear response in r²SCAN, without spin–orbit coupling, and then at the isotropic Eliashberg equations, with an assumed μ* of 0.13, the conventional value (arXiv:cond-mat/9604124), which we take at the phonons' root mean square energy", "program": "dft", "known_error": "In our tests, several metals that have been made had an imaginary phonon in PBEsol, and of the 48 that didn't, three had one in r²SCAN."}, "notes": ["The DFT code relaxed the crystal again in r²SCAN, where its volume is the same. Linear response gave its harmonic phonons and their coupling to the electrons, on a mesh that stands for a supercell 19 Å wide. The electrons' smearing of 0.4 eV, with which the phonons were calculated, can hide a weak charge-density wave. For the sums over the Fermi surface, the phonons and their coupling were interpolated onto a much denser mesh."], "caution": "Some of these results are doubtful; see the notes after them.", "structure": {"cell": {"a": 3.266, "b": 10.023, "c": 4.043}, "sites": [["Zr", "4c", 0, 0.1381, 0.25], ["Ni", "4c", 0, 0.4169, 0.25]], "relaxed_in": "r²SCAN", "starting_structure": "a measured one from the Crystallography Open Database"}, "values": {"electron_phonon_coupling_lambda": null, "superconducting_temperature_K": null}, "ground_state": {"method": "r²SCAN", "program": "dft", "energy_above_hull_meV_per_atom": 0, "magnetic_order": "none"}, "notes_on_the_results": {"notes": ["Those differ slightly, which adds to the error of any difference between the runs, and can by itself fail a check.", "No value is given. Its phonons are all real on one set of meshes, but weren't settled on earlier ones, and no wider mesh has confirmed them. There were 5 runs, in which the phonons' mesh, the k-points and the Fermi surface's mesh stood for supercells of the following widths. At 12, 36 and 97 Å, some phonons came out imaginary between the calculated wavevectors. At 14, 28 and 112 Å, the same happened. At 16, 32 and 97 Å, some phonons came out imaginary between the calculated wavevectors, and λ was 0.30. At 19, 37 and 111 Å, the Fermi surface wasn't well resolved, and λ was 0.30. At 19, 37 and 148 Å, λ was 0.30. No larger mesh was tried, by our limits on a calculation's memory and time.", "The run's numbers follow all the same. They may be far off.", "Coupling: λ = 0.30, with 0.47 states per eV per atom at r²SCAN's Fermi level. The phonons that couple have a logarithmic mean of 13.0 meV and a root mean square of 17.0 meV, so λ⟨ω²⟩ = 87 meV². That product goes inversely as the mass of the atoms that move, so it weighs light atoms most, and compares the strength of scattering only between crystals of like masses. The highest phonon is 29.0 meV.", "Phonons under 15.6 meV give half of λ. By wavevector, the 37% of the zone that couples most strongly gives half. The three lowest of the 12 branches give 51%. By the atoms that move, Zr gives 0.17 and Ni gives 0.13.", "Transition: the isotropic Eliashberg equations give none down to 0.1 K with an assumed repulsion of μ* = 0.13, or even 0.10.", "The coupling makes the electrons 1 + λ = 1.30 times as heavy, and with that their heat capacity over the temperature is γ = 2.91 mJ/(mol K²) per formula unit. The bands alone give a plasma energy of E = 3.7 eV and a Fermi speed of v = 0.43 × 10⁶ m/s, in the mean over directions. With no isotropic transition, no gap, penetration depth or coherence length is given.", "With an eighth of the points on the mesh for the Fermi surface, λ comes out 4% lower. The full mesh's density of states is within 3% of the converged one. These numbers are from the run at 19, 37 and 148 Å."]}, "run_times": {"this_property": ["r²SCAN single point (4 atoms, 144 k-points): 3 s on 4 vCPUs (AMD EPYC 9R45).", "r²SCAN relaxation, 2 runs (4 atoms): 6 s (576 k-points, 4 steps) and 24 s (3,300 k-points, 6 steps) on 4 vCPUs (AMD EPYC 9R45).", "r²SCAN DFPT electron–phonon coupling with its ground state, Boltzmann resistivity and Eliashberg equations, stopped early after an imaginary phonon, 2 runs (4 atoms, 36-point q-mesh): 14 min (288 k-points) and 26 min (972 k-points) on 60 vCPUs (AMD EPYC).", "r²SCAN DFPT electron–phonon coupling with its ground state, Boltzmann resistivity and Eliashberg equations, 3 runs (4 atoms): from 28 min (384 k-points, 48-point q-mesh, 10,368-point fine k- and q-mesh) to 1.7 h (576 k-points, 72-point q-mesh, 15,552-point fine k- and q-mesh) on 60 vCPUs, summing to 3.7 h.", "r²SCAN DFPT electron–phonon coupling with its ground state, Boltzmann resistivity and Eliashberg equations (4 atoms, 1,152 k-points, 144-point q-mesh, 9,216-point fine k- and q-mesh): 13 min on 60 vCPUs (Intel Xeon).", "Together these used 273 vCPU-hours.", "Of these, the runs added for the Boltzmann equation for a metal (methods run: r²SCAN, r²SCAN DFPT) used 181 vCPU-hours.", "Of these, the runs added for Eliashberg theory (methods run: r²SCAN DFPT) used 92 vCPU-hours.", "A calculation may also rest on runs that weren't added for it."]}}